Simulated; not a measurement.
{"formula": "La2SnSb4", "space_group": "P-4m2", "property": "orbital make-up of the electronic states", "method": {"name": "r²SCAN+rVV10, with Löwdin's projections of the states", "program": "our DFT code", "known_error": "In our tests on 61 crystals, our DFT code and VASP agreed within 0.05 eV on a centre and 1 point on a share nine times in ten, but another choice of orbitals often changes a share by 10 to 60% of itself, and typically moves a centre by 0.1 eV, or by 0.3 for an early metal's d and 0.7 for a metal's p."}, "notes": ["Our DFT code projects the states on free atoms' orbitals, made orthogonal by Löwdin's method, and our own script averages over energy, so counts and shares are approximate.", "A shell's centre is the mean energy of the middle 80% of its filled states, over all its element's atoms, and its marks are the means around their 10% and 90% points. Its count includes its share of the bonds, so a formally empty shell has one too.", "Energies are from the Fermi level, and states are counted down to −12 eV, or −17 for La 5d, Sn 5s, Sn 5p, Sb 5s and Sb 5p. A shell may have gaps between its marks, so its centre is a mean and needn't be a level. Weight in a distant band can pull a mark far out, and the centre too.", "Densities of states are of both spins, and are converged to about 5%, except beside narrow peaks and in dips. Those at the Fermi level are averaged over about 0.1 eV, so beside a steep edge they take in its tail.", "The rest of the states lies in shells that aren't named, such as most elements' outer s, or in no orbital, as between the atoms. Most metals' empty p shells aren't projected on, so their neighbours' counts and shares take in part of that weight.", "The d shell of La is wide enough to take in part of the neighbours' states, so its weight in the filled states and at the Fermi level can be too high.", "The f shell of La is empty in the free atom, so its count is mixed in from other states, and its weight in the filled states and at the Fermi level depends much on the projection.", "These states are calculated without spin–orbit coupling, which would split Sb 5p and Sn 5p."], "values": {"filled_shells": {"La 5d": {"electrons_per_atom": 2.2, "centre_eV": -2.73, "lower_mark_eV": null, "upper_mark_eV": -0.7}, "La 4f": {"electrons_per_atom": 0.2, "centre_eV": -1.79, "lower_mark_eV": -5.2, "upper_mark_eV": -0.4}, "Sn 5s": {"electrons_per_atom": 1.7, "centre_eV": -7.13, "lower_mark_eV": -10.4, "upper_mark_eV": -1.2}, "Sn 5p": {"electrons_per_atom": 2.3, "centre_eV": null, "lower_mark_eV": null, "upper_mark_eV": -1.7}, "Sb 5s": {"electrons_per_atom": 1.6, "centre_eV": -9.34, "lower_mark_eV": -10.8, "upper_mark_eV": -5.7}, "Sb 5p": {"electrons_per_atom": 3.4, "centre_eV": -2.67, "lower_mark_eV": -5.6, "upper_mark_eV": -1.1}}, "states_at_the_fermi_level_per_eV_per_atom": 0.31, "mean_states_per_eV_per_atom_in_ranges_from_the_fermi_level": {"−1.5 to 0 eV": 0.38, "−0.3 to 0 eV": 0.21, "0 to 0.3 eV": 0.44, "0 to 1.5 eV": 0.64}, "shares_at_the_fermi_level_percent": {"Sb 5p": 43, "La 5d": 26, "Sn 5s": 9, "La 4f": 7, "Sn 5p": 7, "Sb 5s": 5, "the rest": 4}, "states_at_the_fermi_level_per_eV_per_atom_of_its_element": {"La 5d": 0.28, "La 4f": 0.072, "Sn 5s": 0.19, "Sn 5p": 0.14, "Sb 5s": 0.029, "Sb 5p": 0.23}}, "structure": {"cell": {"a": 4.386, "c": 11.517}, "sites": [["La", "2g", 0, 0.5, 0.2805], ["Sn", "1a", 0, 0, 0], ["Sb", "1c", 0.5, 0.5, 0.5], ["Sb", "1d", 0, 0, 0.5], ["Sb", "2g", 0, 0.5, 0.8202]], "relaxed_in": "r²SCAN+rVV10", "starting_structure": "a calculated one from the Alexandria database"}, "ground_state": {"method": "r²SCAN+rVV10", "program": "our DFT code", "energy_above_hull_meV_per_atom": 65, "magnetic_order": "none"}, "notes_on_the_results": {"notes": ["Part of Sn 5p lies far down, among the s bands, which pull its lower mark down to −8.8 eV, and can pull its centre too, which comes out at −3.52 eV, so neither is given as a value.", "Part of La 5d lies far down, among the s bands, which pull its lower mark down to −8.5 eV, so that isn't given as a value.", "Within 1.5 eV of the Fermi level the density of states, per eV and atom and averaged over about 0.1 eV, is highest (0.91) at the upper end of that range. Within 1.5 eV of the Fermi level it is lowest (0.15) at −0.90 eV."]}, "run_times": {"this_property": ["Our DFT code, r²SCAN+rVV10 single point with density of states (7 atoms, 192 k-points, 1,350-point k-mesh for the density of states): 19 s on 16 vCPUs (AMD EPYC)."]}}